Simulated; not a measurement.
{"formula": "CrPd14Ga", "space_group": "P4/mmm", "property": "magnetic ground state among collinear orders", "method": {"name": "r²SCAN", "program": "dft", "known_error": "On metals of V to Ni other than oxides and halides in our tests, it told rightly whether a magnet has a net moment or is an antiferromagnet in 82 of 96, made strong magnets' net moments 14% too large on average, and gave moments to 13 of 22 that have no magnetic order. Its competing phases and elements may have used any of our builds. Put on one zero, their energies agreed within 0.13 meV per atom in nine of ten, but about one magnetic run in fifty ended in another state."}, "notes": ["The moments are spins alone, and a site's is that within a sphere whose radius is about 0.4 of its atom's shortest bond.", "A label such as Pd1 counts that element's sites, in the structure's order.", "The polarisation is averaged over about 0.1 eV.", "Moments that are too large can reverse the polarisation's sign, as they do in iron.", "r²SCAN puts the magnetic metals Cr, Fe and Co too low in energy beside many of their compounds, so one that has been made can seem unstable, most of all where that element is among its competing phases.", "In our tests r²SCAN made most magnetic metals' net moments too large, a few by over half. A weak moment can be several times too large, and even a large one may not be real."], "caution": "Some of these results are doubtful; see the notes after them.", "values": {"magnetic_order": "ferromagnetic", "kind_of_order_is_decided_in_this_method": true, "net_moment_μB_per_formula_unit": 2.91, "magnetisation_T": 0.14, "site_moments_μB": {"Cr": 3.28, "Pd1": 0.1, "Pd2": -0.17, "Pd3": -0.08, "Pd4": -0.03, "Pd5": -0.05}, "spin_polarisation_at_fermi_level_percent": 29, "list_of_orders": [{"order": "parallel spins", "energy_meV_per_magnetic_atom": 0}, {"order": "spins opposed in none of the Cr–Cr pairs at 5.53 Å and all at 7.75 Å", "energy_meV_per_magnetic_atom": 1.0}, {"order": "spins opposed in 1/4 of the Cr–Cr pairs at 5.53 Å and none at 7.75 Å", "energy_meV_per_magnetic_atom": 8.9}, {"order": "spins opposed in half of the Cr–Cr pairs at 5.53 Å and none at 7.75 Å", "energy_meV_per_magnetic_atom": 12.6}, {"order": "spins opposed in all of the Cr–Cr pairs at 5.53 Å and all at 7.75 Å", "energy_meV_per_magnetic_atom": 15.9}]}, "structure": {"cell": {"a": 5.525, "c": 7.752}, "sites": [["Cr", "1a", 0, 0, 0], ["Pd", "1b", 0, 0, 0.5], ["Pd", "1d", 0.5, 0.5, 0.5], ["Pd", "2e", 0, 0.5, 0.5], ["Pd", "2f", 0, 0.5, 0], ["Pd", "8r", 0.2504, 0.2504, 0.2439], ["Ga", "1c", 0.5, 0.5, 0]], "relaxed_in": "r²SCAN", "starting_structure": "a calculated one from the Alexandria database"}, "ground_state": {"method": "r²SCAN", "program": "dft", "energy_above_hull_meV_per_atom": 16}, "notes_on_the_results": {"notes": ["By their coarse meshes of k-points, the list's energies can be several meV off.", "This is the lowest state found from seven collinear starts. The list's distances and energies, per Cr, are from rougher runs with fewer k-points, on the structure relaxed from parallel spins. With the two compared states relaxed and with the full k-points, the best other state lies 5.3 meV per Cr higher. The list leaves out further states, from +18.5 up."]}}